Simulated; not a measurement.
{"series": "Core levels of the products of the adsorption of SiF4 on the close-packed faces of bare metals", "what_changes": "the metal", "about": "These values are gathered from the members' own records, and the series may have further members that aren't given here. A pair of members is compared in the methods that have both. The methods disagree on it if two put it in opposite orders, each by more than any stated margin, and it's otherwise too close to tell if one is within that margin. Signs are counted likewise. A percentage is null where the mean size is within the margin. Agreement between methods doesn't show that they're right.", "quantities": [{"quantity": "Si 2p3/2 binding energy from the Fermi level, in eV", "methods_and_checks": ["Plane-wave PAW DFT in VASP 6.6.1, as the difference of total energies with and without a core hole, corrected on a surface for the hole's periodic images. Each functional takes the same structure, which r²SCAN+rVV10 in our DFT code relaxed, mostly from a learned potential's proposal. Each element's binding energies are tied to one measured line, so the functionals' agreement on their size shows little, and it's their changes between members that test them. The runs have a frozen core, and on our test molecules r²SCAN's 2p shifts of Al, Si, P and S were on average 6 to 7% larger than all-electron PySCF's, by up to 0.6 eV, and some metals' were off by as large a share or more. A small shift whose initial- and final-state parts nearly cancel can be off by a larger one. A member with unlike atoms of an element gives the sort that its note names. Unless the quantity names an element, that atom can be of another element from one member to the next, as the one that binds comes first. Outside metals each face has its own zero, its vacuum level, so a change of binding energy between faces includes that of their potentials, and spectra wouldn't show it as it stands. Members can differ in their site and coverage, and their own records have the known errors."], "members": [{"member": "bare Mo(110)", "note": "2p3/2 of Si in F3Si, bonded to 3 F, and to Mo of the surface; its sort is unchecked against measurements", "r²SCAN": 101.82, "RPBE": 101.74, "PBEsol": 101.72}, {"member": "bare Ta(110)", "note": "2p3/2 of Si in F3Si, bonded to 3 F, and to Ta of the surface; its sort is unchecked against measurements", "r²SCAN": 101.74, "RPBE": 101.69, "PBEsol": 101.69}, {"member": "bare W(110)", "note": "2p3/2 of Si in F3Si, bonded to 3 F, and to W of the surface; its sort is unchecked against measurements", "r²SCAN": 101.79, "RPBE": 101.73, "PBEsol": 101.72}], "agreement": {"margin": 0.1, "all methods": {"on_each_member's_sign": {"agree": 3, "disagree": 0}, "on_each_pair's_order": {"agree": 0, "disagree": 0, "too_close_to_tell": 3}}, "RPBE against r²SCAN": {"on_each_member's_sign": {"agree": 3, "disagree": 0}, "on_each_pair's_order": {"agree": 0, "disagree": 0, "too_close_to_tell": 3}, "mean_difference": -0.0633, "mean_absolute_difference_as_percent_of_the_mean_size": 0.1, "mean_absolute_difference_in_changes_between_members_as_percent_of_their_mean_size": null}, "PBEsol against r²SCAN": {"on_each_member's_sign": {"agree": 3, "disagree": 0}, "on_each_pair's_order": {"agree": 0, "disagree": 0, "too_close_to_tell": 3}, "mean_difference": -0.0733, "mean_absolute_difference_as_percent_of_the_mean_size": 0.1, "mean_absolute_difference_in_changes_between_members_as_percent_of_their_mean_size": null}}}, {"quantity": "shift from free SiF4's Si bonded to 4 F, in eV", "methods_and_checks": ["Plane-wave PAW DFT in VASP 6.6.1, as the difference of total energies with and without a core hole, corrected on a surface for the hole's periodic images. Each functional takes the same structure, which r²SCAN+rVV10 in our DFT code relaxed, mostly from a learned potential's proposal. Each element's binding energies are tied to one measured line, so the functionals' agreement on their size shows little, and it's their changes between members that test them. The runs have a frozen core, and on our test molecules r²SCAN's 2p shifts of Al, Si, P and S were on average 6 to 7% larger than all-electron PySCF's, by up to 0.6 eV, and some metals' were off by as large a share or more. A small shift whose initial- and final-state parts nearly cancel can be off by a larger one. A member with unlike atoms of an element gives the sort that its note names. Unless the quantity names an element, that atom can be of another element from one member to the next, as the one that binds comes first. Outside metals each face has its own zero, its vacuum level, so a change of binding energy between faces includes that of their potentials, and spectra wouldn't show it as it stands. Members can differ in their site and coverage, and their own records have the known errors."], "members": [{"member": "bare Mo(110)", "note": "2p3/2 of Si in F3Si, bonded to 3 F, and to Mo of the surface; counted from free SiF4's Si bonded to 4 F; its sort is unchecked against measurements", "r²SCAN": -5.42, "RPBE": -5.36, "PBEsol": -5.13}, {"member": "bare Ta(110)", "note": "2p3/2 of Si in F3Si, bonded to 3 F, and to Ta of the surface; counted from free SiF4's Si bonded to 4 F; its sort is unchecked against measurements", "r²SCAN": -5.25, "RPBE": -5.2, "PBEsol": -5.02}, {"member": "bare W(110)", "note": "2p3/2 of Si in F3Si, bonded to 3 F, and to W of the surface; counted from free SiF4's Si bonded to 4 F; its sort is unchecked against measurements", "r²SCAN": -5.17, "RPBE": -5.13, "PBEsol": -4.96}], "agreement": {"margin": 0.1, "all methods": {"on_each_member's_sign": {"agree": 3, "disagree": 0}, "on_each_pair's_order": {"agree": 2, "disagree": 0, "too_close_to_tell": 1}}, "RPBE against r²SCAN": {"on_each_member's_sign": {"agree": 3, "disagree": 0}, "on_each_pair's_order": {"agree": 2, "disagree": 0, "too_close_to_tell": 1}, "mean_difference": 0.05, "mean_absolute_difference_as_percent_of_the_mean_size": 0.9, "mean_absolute_difference_in_changes_between_members_as_percent_of_their_mean_size": 8.0}, "PBEsol against r²SCAN": {"on_each_member's_sign": {"agree": 3, "disagree": 0}, "on_each_pair's_order": {"agree": 2, "disagree": 0, "too_close_to_tell": 1}, "mean_difference": 0.243, "mean_absolute_difference_as_percent_of_the_mean_size": 4.6, "mean_absolute_difference_in_changes_between_members_as_percent_of_their_mean_size": 32.0}}}, {"quantity": "F 1s binding energy from the Fermi level, in eV", "methods_and_checks": ["Plane-wave PAW DFT in VASP 6.6.1, as the difference of total energies with and without a core hole, corrected on a surface for the hole's periodic images. Each functional takes the same structure, which r²SCAN+rVV10 in our DFT code relaxed, mostly from a learned potential's proposal. Each element's binding energies are tied to one measured line, so the functionals' agreement on their size shows little, and it's their changes between members that test them. The runs have a frozen core, and on our test molecules r²SCAN's 2p shifts of Al, Si, P and S were on average 6 to 7% larger than all-electron PySCF's, by up to 0.6 eV, and some metals' were off by as large a share or more. A small shift whose initial- and final-state parts nearly cancel can be off by a larger one. A member with unlike atoms of an element gives the sort that its note names. Unless the quantity names an element, that atom can be of another element from one member to the next, as the one that binds comes first. Outside metals each face has its own zero, its vacuum level, so a change of binding energy between faces includes that of their potentials, and spectra wouldn't show it as it stands. Members can differ in their site and coverage, and their own records have the known errors."], "members": [{"member": "bare Mo(110)", "note": "1s of F, bonded to 3 Mo of the surface; its sort is unchecked against measurements", "r²SCAN": 684.65, "RPBE": 684.6, "PBEsol": 684.73}, {"member": "bare Ta(110)", "note": "1s of F, bonded to 3 Ta of the surface; its sort is unchecked against measurements", "r²SCAN": 685.39, "RPBE": 685.33, "PBEsol": 685.45}, {"member": "bare W(110)", "note": "1s of F, bonded to 2 W of the surface; its sort is unchecked against measurements", "r²SCAN": 684.18, "RPBE": 684.21, "PBEsol": 684.32}], "agreement": {"margin": 0.1, "all methods": {"on_each_member's_sign": {"agree": 3, "disagree": 0}, "on_each_pair's_order": {"agree": 3, "disagree": 0}}, "RPBE against r²SCAN": {"on_each_member's_sign": {"agree": 3, "disagree": 0}, "on_each_pair's_order": {"agree": 3, "disagree": 0}, "mean_difference": -0.0267, "mean_absolute_difference_as_percent_of_the_mean_size": 0.0, "mean_absolute_difference_in_changes_between_members_as_percent_of_their_mean_size": 7.4}, "PBEsol against r²SCAN": {"on_each_member's_sign": {"agree": 3, "disagree": 0}, "on_each_pair's_order": {"agree": 3, "disagree": 0}, "mean_difference": 0.0933, "mean_absolute_difference_as_percent_of_the_mean_size": 0.0, "mean_absolute_difference_in_changes_between_members_as_percent_of_their_mean_size": 6.6}}}, {"quantity": "shift from free SiF4's F bonded to Si, in eV", "methods_and_checks": ["Plane-wave PAW DFT in VASP 6.6.1, as the difference of total energies with and without a core hole, corrected on a surface for the hole's periodic images. Each functional takes the same structure, which r²SCAN+rVV10 in our DFT code relaxed, mostly from a learned potential's proposal. Each element's binding energies are tied to one measured line, so the functionals' agreement on their size shows little, and it's their changes between members that test them. The runs have a frozen core, and on our test molecules r²SCAN's 2p shifts of Al, Si, P and S were on average 6 to 7% larger than all-electron PySCF's, by up to 0.6 eV, and some metals' were off by as large a share or more. A small shift whose initial- and final-state parts nearly cancel can be off by a larger one. A member with unlike atoms of an element gives the sort that its note names. Unless the quantity names an element, that atom can be of another element from one member to the next, as the one that binds comes first. Outside metals each face has its own zero, its vacuum level, so a change of binding energy between faces includes that of their potentials, and spectra wouldn't show it as it stands. Members can differ in their site and coverage, and their own records have the known errors."], "members": [{"member": "bare Mo(110)", "note": "1s of F, bonded to 3 Mo of the surface; counted from free SiF4's F bonded to Si; its sort is unchecked against measurements", "r²SCAN": -5.29, "RPBE": -5.3, "PBEsol": -5.05}, {"member": "bare Ta(110)", "note": "1s of F, bonded to 3 Ta of the surface; counted from free SiF4's F bonded to Si; its sort is unchecked against measurements", "r²SCAN": -4.29, "RPBE": -4.35, "PBEsol": -4.2}, {"member": "bare W(110)", "note": "1s of F, bonded to 2 W of the surface; counted from free SiF4's F bonded to Si; its sort is unchecked against measurements", "r²SCAN": -5.47, "RPBE": -5.45, "PBEsol": -5.29}], "agreement": {"margin": 0.1, "all methods": {"on_each_member's_sign": {"agree": 3, "disagree": 0}, "on_each_pair's_order": {"agree": 3, "disagree": 0}}, "RPBE against r²SCAN": {"on_each_member's_sign": {"agree": 3, "disagree": 0}, "on_each_pair's_order": {"agree": 3, "disagree": 0}, "mean_difference": -0.0167, "mean_absolute_difference_as_percent_of_the_mean_size": 0.6, "mean_absolute_difference_in_changes_between_members_as_percent_of_their_mean_size": 6.8}, "PBEsol against r²SCAN": {"on_each_member's_sign": {"agree": 3, "disagree": 0}, "on_each_pair's_order": {"agree": 3, "disagree": 0}, "mean_difference": 0.17, "mean_absolute_difference_as_percent_of_the_mean_size": 3.4, "mean_absolute_difference_in_changes_between_members_as_percent_of_their_mean_size": 12.7}}}, {"quantity": "shift from the substrate's own line, of a surface atom that the species has changed, in eV", "methods_and_checks": ["Plane-wave PAW DFT in VASP 6.6.1, as the difference of total energies with and without a core hole, corrected on a surface for the hole's periodic images. Each functional takes the same structure, which r²SCAN+rVV10 in our DFT code relaxed, mostly from a learned potential's proposal. Each element's binding energies are tied to one measured line, so the functionals' agreement on their size shows little, and it's their changes between members that test them. The runs have a frozen core, and on our test molecules r²SCAN's 2p shifts of Al, Si, P and S were on average 6 to 7% larger than all-electron PySCF's, by up to 0.6 eV, and some metals' were off by as large a share or more. A small shift whose initial- and final-state parts nearly cancel can be off by a larger one. A member with unlike atoms of an element gives the sort that its note names. Unless the quantity names an element, that atom can be of another element from one member to the next, as the one that binds comes first. Outside metals each face has its own zero, its vacuum level, so a change of binding energy between faces includes that of their potentials, and spectra wouldn't show it as it stands. Members can differ in their site and coverage, and their own records have the known errors."], "members": [{"member": "bare Mo(110)", "note": "3d5/2 of surface Mo bonded to 10 Mo, and to F of the species; its sort is unchecked against measurements", "r²SCAN": -0.05, "RPBE": -0.08, "PBEsol": -0.07}, {"member": "bare Ta(110)", "note": "4f7/2 of surface Ta bonded to 10 Ta, and to F of the species; its sort is unchecked against measurements", "r²SCAN": 0.65, "RPBE": 0.61, "PBEsol": 0.62}, {"member": "bare W(110)", "note": "4f7/2 of surface W bonded to 10 W, and to F of the species; its sort is unchecked against measurements", "r²SCAN": -0.03, "RPBE": -0.02, "PBEsol": -0.01}], "agreement": {"margin": 0.1, "all methods": {"on_each_member's_sign": {"agree": 1, "disagree": 0, "too_close_to_tell": 2}, "on_each_pair's_order": {"agree": 2, "disagree": 0, "too_close_to_tell": 1}}, "RPBE against r²SCAN": {"on_each_member's_sign": {"agree": 1, "disagree": 0, "too_close_to_tell": 2}, "on_each_pair's_order": {"agree": 2, "disagree": 0, "too_close_to_tell": 1}, "mean_difference": -0.02, "mean_absolute_difference_as_percent_of_the_mean_size": 11.0, "mean_absolute_difference_in_changes_between_members_as_percent_of_their_mean_size": 7.1}, "PBEsol against r²SCAN": {"on_each_member's_sign": {"agree": 1, "disagree": 0, "too_close_to_tell": 2}, "on_each_pair's_order": {"agree": 2, "disagree": 0, "too_close_to_tell": 1}, "mean_difference": -0.01, "mean_absolute_difference_as_percent_of_the_mean_size": 9.6, "mean_absolute_difference_in_changes_between_members_as_percent_of_their_mean_size": 7.1}}}]}